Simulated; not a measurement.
{"formula": "VCrP2", "space_group": "Pmc2_1", "property": "electric field gradients and quadrupole couplings", "method": {"name": "r²SCAN", "program": "dft", "known_error": "In our tests on 74 crystals, none a known magnet or with a U, 83 quadrupole couplings lay typically 10% from the measured ones, but small ones can be far off, and in four salts with nearly degenerate d orbitals Fe's Mössbauer splittings were mostly 1.6 to 3 times too large."}, "notes": ["The gradients are for atoms at rest. Vzz is the tensor's principal value of largest size. A coupling is the size of eQVzz/h, for the isotope's tabulated quadrupole moment Q (Stone, IAEA, INDC(NDS)-0833, 2021). A site's number counts its element's sites in the structure's order.", "The gradients are those of the magnetic state, whose order, uneven filling of the orbitals or slight distortion can give a site a gradient or an asymmetry that the structure's symmetry forbids. Where it makes a site's atoms differ, the largest is given. An NQR line leaves out the hyperfine field of that order, which would split it.", "The remaining notes are on the crystal's structure and ground state.", "r²SCAN puts the magnetic metals Cr, Fe and Co too low in energy beside many of their compounds, so one that has been made can seem unstable, most of all where that element is among its competing phases.", "r²SCAN can give a metal moments that are too large, or that the real one lacks, and can choose the wrong order."], "caution": "Some of these results are doubtful; see the notes after them.", "structure": {"cell": {"a": 3.38, "b": 6.012, "c": 5.564}, "sites": [["V", "2a", 0, 0.0485, 0], ["Cr", "2b", 0.5, 0.4646, 0.0132], ["P", "2a", 0, 0.328, 0.3005], ["P", "2b", 0.5, 0.1721, 0.7179]], "relaxed_in": "r²SCAN", "starting_structure": "a calculated one from the Materials Project"}, "values": {"sites": {"V": {"Vzz_1e21_V_per_m2": 3.54, "asymmetry": 0.83, "Vzz_axis": "along a", "isotope": "51V", "quadrupole_coupling_size_MHz": 4.45, "highest_NQR_line_MHz": 0.883}, "Cr": {"Vzz_1e21_V_per_m2": -0.87, "asymmetry": 0.51, "isotope": "53Cr", "quadrupole_coupling_size_MHz": 3.14, "highest_NQR_line_MHz": 1.64}, "P1": {"Vzz_1e21_V_per_m2": -3.48, "asymmetry": 0.54}, "P2": {"Vzz_1e21_V_per_m2": 1.49, "asymmetry": 0.82}}}, "ground_state": {"method": "r²SCAN", "program": "dft", "energy_above_hull_meV_per_atom": 5, "magnetic_order": "antiferromagnetic"}, "notes_on_the_results": {"notes": ["By Löwdin's projections, V's d orbitals hold 3.97 electrons, and dxy + dx²−y² − (dxz + dyz)/2 − dz² is +0.09, with z along the axis of Vzz. These counts move charge from anions to cations, so they compare only between sites with like neighbours, and to about 0.03 electron. A positive imbalance makes Vzz more positive, but uneven p orbitals, which aren't counted, often outweigh it.", "At Cr, P1 and P2, a coarser mesh of k-points may change the gradient by up to a quarter, or by 0.04 × 10²¹ V/m² where it is small.", "Where the asymmetry is near 1, Vzz's sign and axis say little.", "The remaining notes are on the crystal's structure and ground state.", "The ground state's bands, in r²SCAN, touch or overlap only slightly, and that functional can close a real gap."]}, "run_times": {"this_property": ["r²SCAN single point with electric field gradients, 2 runs (16 atoms, spin-polarised): 32 s (396 k-points) and 56 s (832 k-points) on 16 vCPUs (AMD EPYC).", "r²SCAN single point (16 atoms, 396 k-points, spin-polarised): 60 s on 16 vCPUs (AMD EPYC).", "Together these used 39 vCPU-minutes."]}}